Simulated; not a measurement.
{"step": "SiBrCH3* → CH3* + SiBr*", "face": "Mo₅Si₃(110)", "about": "Part of a network of reactions for the thermal atomic layer deposition of Mo5Si3 on itself. The slab was cut from the crystal at rev-vdW-DF2's lattice (a = 9.661, c = 4.905 Å), and is 6.8 Å thick, with its lowest 39% of atoms held and Si outermost. In rev-vdW-DF2 it had the lowest surface energy of 18 endings of 3 low-index faces that aren't polar, each in its smallest cell, at chemical potentials midway between those of the film's equilibria with its two neighbouring solids. In rev-vdW-DF2's tests of this slab with Cl, CO and an adatom, a finer k-mesh than the energies' moved an energy of adsorption by up to 0.01 eV (0.7%), a wider cell (where the site was the same) by 0.010 eV (0.5%), and more held layers by 0.11 eV (5.8%), where the percentages are of those energies' mean size.", "method": "Plane-wave PAW DFT in our DFT code. rev-vdW-DF2 made the structures and vibrations, from starts that learned potentials proposed, and r²SCAN+rVV10, optB88-vdW and RPBE are single points on those structures. optB88-vdW is close kin to rev-vdW-DF2, so their agreement shows little, and RPBE has no dispersion, so it binds large fragments too weakly. A star marks what is adsorbed. Each fragment is alone in its cell on a clean face, where a film that grows is crowded and rough. Energies are electronic, with no zero-point energy unless they say so. The slab is Mo30Si24, with its lowest 21 atoms held, in a cell of 1.01 nm² by 22.5 Å, with a dipole correction. Its k-mesh is 2×2 shifted for structures and 3×3 for energies, which are extrapolated from a Gaussian smearing of 0.2 eV. Each energy had a search for lower electronic states. rev-vdW-DF2's also tested for a magnet, and the other methods have spin only where it found one. Wavenumbers are with the slab held still, so by the reduced mass the stretch of a bond to one of its atoms is too low, by up to about half where that atom is much the lighter. Reactants and products are each at their lowest found, and apart, from runs that aren't among those timed here. Atoms count as bonded within 1.22 times the sum of their covalent radii plus 0.1 Å, and hollows of different stacking aren't told apart.", "search": "The learned potential PET-MAD began 18 scans and 40 guesses with the bonds half made, and refined the lowest, which it also tried at 24 other places. Another learned potential climbed from 32 copies of the lowest tops. DFT tried 4 of the lowest paths, and a lower one may exist. Moves between sites and conformers are taken to be faster than the step. One calculator jumped between all these structures, which is the likely cause of any warning on its trajectory's energy.", "known_errors": ["Against 15 barriers of small molecules on Ru, Rh, Ir and NiAl, derived from measurements (three are those of functionals that match molecular beams, one of them RPBE), the mean absolute error was 0.41 eV (46% of the mean size) in rev-vdW-DF2, 0.50 (55%) in r²SCAN+rVV10, 0.35 (39%) in optB88-vdW and 0.16 (18%) in RPBE. On average rev-vdW-DF2 put the 7 from the gas 0.56 eV (77%) too low, the 5 splittings on the surface 0.29 eV (31%) too low and the 3 recombinations 0.28 eV (22%) too high. In rev-vdW-DF2, 29 differences between them of over 0.2 eV (0.87 on average) were 58% off, and 86% had the right sign. So rev-vdW-DF2 missed our pass mark (0.2 eV and 25%, with differences under 50% off and 85% right in sign). RPBE met it. Trends between faces are barely tested. No measured case had a halogen, a precursor or a large ligand, or was on Mo or a silicide.", "A random 162 steps were searched again on PET-MAD alone, about three times as hard and from another seed. In rev-vdW-DF2 its top was over 0.1 eV lower (about 14% of a typical barrier) in 24, and that much higher in 11. Only 10 of the lower ones were converged saddles that lead to the products, and those were at most 0.5 eV lower.", "As a test of the program alone, VASP made r²SCAN+rVV10 single points on the same structures for 1099 steps of smaller fragments without spin. Its barriers differed from our DFT code's by a mean 0.004 eV (0.6% of their mean size), and by at most 0.03."], "outcome": "The top is a saddle that was converged on DFT's forces, with a negative curvature along its mode. DFT relaxations from its two sides gave the structures before and after it. Those could stop at 0.05 eV/Å, so either may be a shelf and no true minimum.", "top_above_the_reactants_eV": {"rev-vdW-DF2": 1.58, "r²SCAN+rVV10": 1.67, "optB88-vdW": 1.65, "RPBE": 1.66, "range": "0.09 eV, 5% of their mean size (0.09 eV without RPBE)"}, "reaction_energy_eV": {"rev-vdW-DF2": 0.29, "r²SCAN+rVV10": 0.27, "optB88-vdW": 0.36, "RPBE": 0.38, "range": "0.11 eV, 34% of their mean size (0.09 eV without RPBE)", "signs": "agree"}, "rates": {"about": "By transition-state theory, at kT/h over the highest in free energy of the top and the two sides, with no tunnelling, diffusion or count of equivalent paths. Where two fragments meet, a constant is per site, and is to be multiplied by both coverages. The adsorbate's atoms vibrate harmonically on a rigid slab, with imaginary modes and those under 50 cm⁻¹ raised to that, which understates the entropy of what is loosely bound.", "°C": [200, 300, 400], "forward": {"rev-vdW-DF2_zero_point_change_to_the_top_eV": -0.06, "rev-vdW-DF2_prefactor_over_the_top_at_300_°C_per_s": "6.2e+12", "log10_rate_constant_per_s": {"rev-vdW-DF2": [-3.5, -0.6, 1.4], "r²SCAN+rVV10": [-4.5, -1.4, 0.7], "optB88-vdW": [-4.2, -1.2, 0.9], "RPBE": [-4.3, -1.3, 0.8], "range": [1.0, 0.8, 0.7], "range_without_RPBE": [1.0, 0.8, 0.7]}}, "backward": {"rev-vdW-DF2_zero_point_change_to_the_top_eV": -0.03, "rev-vdW-DF2_prefactor_over_the_top_at_300_°C_per_s": "2.5e+13", "log10_rate_constant_per_s": {"rev-vdW-DF2": [-0.1, 2.3, 4.0], "r²SCAN+rVV10": [-1.2, 1.4, 3.2], "optB88-vdW": [-0.1, 2.3, 4.0], "RPBE": [0.1, 2.5, 4.2], "range": [1.3, 1.1, 1.0], "range_without_RPBE": [1.1, 0.9, 0.8]}}}, "in_rev-vdW-DF2": {"apart": {"SiBrCH3*": "Si to 2 Mo", "CH3*": "C to 2 Mo; H to 1 Mo", "SiBr*": "Si to 2 Mo and 1 Si"}, "along_the_path": {"before": {"eV_against_the_top_on_the_structures_mesh": -1.52, "parting_C1–Si5_Å": 1.89, "bonded": "Si to 2 Mo"}, "top": {"eV_against_the_top_on_the_structures_mesh": 0.0, "parting_C1–Si5_Å": 2.27, "bonded": "C to 1 Si; Si to 2 Mo and 1 Si"}, "after": {"eV_against_the_top_on_the_structures_mesh": -0.69, "parting_C1–Si5_Å": 3.46, "bonded": "C to 1 Si; Si to 2 Mo and 1 Si"}}, "at_the_top": {"bonds_to_the_slab_Å": {"C1–Si(s)": [2.17], "Si5–Mo(s)": [2.42, 2.42], "Si5–Si(s)": [2.67]}, "own_bonds_Å": {"C1–H2": 1.1, "C1–H3": 1.1, "C1–H4": 1.11, "C1–Si5": 2.27, "Si5–Br6": 2.26}, "bader_charge_e": -0.44, "bader_charges_e": {"C1": -0.71, "H2": 0.04, "H3": 0.06, "H4": 0.04, "Si5": 0.76, "Br6": -0.63}, "work_function_eV": {"clean": 4.92, "with_it": 4.84}, "d_band_centre_of_the_bonded_atoms_when_clean_eV": -0.32, "largest_move_of_a_slab_atom_Å": 0.22, "wavenumbers_cm-1": "323i 62i 40 57 127 148 230 261 314 478 549 679 1173 1333 1385 2885 2940 2992", "structure_Å": "C1 0.00 0.00 1.48; H2 -0.57 -0.79 2.01; H3 -0.70 0.85 1.40; H4 0.81 0.41 2.12; Si5 1.62 -1.51 0.99; Br6 2.11 -2.01 3.14; Si(s) 0.10 -0.09 -0.68; Mo(s) 2.90 -0.73 -0.92; Mo(s) 0.95 -2.83 -0.92"}}, "run_times": ["a search for a fragment's poses with the learned potential PET-MAD (60 atoms): 382 s on 16 vCPUs (AMD EPYC).", "a search for a step's saddles with the learned potential PET-MAD (60 atoms): 1,559 s on 16 vCPUs (Intel Xeon).", "rev-vdW-DF2 search for a saddle and its ends in our DFT code, with the learned potential PET-MAD choosing the steps, 2 runs (60 atoms): 357 to 598 s each on 16 vCPUs (AMD EPYC, Intel Xeon).", "rev-vdW-DF2 relaxation of a slab in our DFT code (54 atoms): 20 s on 16 vCPUs (AMD EPYC).", "rev-vdW-DF2 single point on a slab in our DFT code, with a search for lower electronic states, 3 runs (54 to 60 atoms): 14 to 130 s each on 16 vCPUs (AMD EPYC, Intel Xeon).", "r²SCAN+rVV10 single point on a slab in our DFT code, with a search for lower electronic states, 2 runs (54 to 60 atoms): 105 s each on 16 vCPUs (AMD EPYC, Intel Xeon).", "optB88-vdW single point on a slab in our DFT code, with a search for lower electronic states, 2 runs (54 to 60 atoms): 19 to 77 s each on 16 vCPUs (AMD EPYC, Intel Xeon).", "RPBE single point on a slab in our DFT code, with a search for lower electronic states, 2 runs (54 to 60 atoms): 16 to 27 s each on 16 vCPUs (AMD EPYC, Intel Xeon).", "searches for saddles and their ends with a learned potential, and not DFT (60 atoms): 30 s on one shared H100.", "rev-vdW-DF2 force constants of an adsorbate by finite differences in our DFT code (60 atoms): 370 s on 16 vCPUs (AMD EPYC)."]}